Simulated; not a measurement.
{"formula": "YCu3Rh4O12", "space_group": "Im-3", "property": "magnetic ground state among collinear orders", "method": {"name": "r²SCAN+U (U = 3 eV on Cu)", "program": "dft", "known_error": "It can choose the wrong order, or give one to a crystal that really has none, and on three antiferromagnets of divalent Cu in our tests, r²SCAN with a U made the strongest coupling 1.3 to 1.9 times the measured one. Its competing phases and elements may have used any of our builds. Put on one zero, their energies agreed within 0.13 meV per atom in nine of ten, but about one magnetic run in fifty ended in another state."}, "notes": ["The moments are spins alone, and a site's is that within a sphere whose radius is about 0.4 of its atom's shortest bond. That holds only a third to three quarters of a 4d or 5d ion's spin."], "caution": "Some of these results are doubtful; see the notes after them.", "structure": {"cell": {"a": 7.438}, "sites": [["Y", "2a", 0, 0, 0], ["Cu", "6b", 0, 0.5, 0.5], ["Rh", "8c", 0.25, 0.25, 0.25], ["O", "24g", 0, 0.1702, 0.3014]], "relaxed_in": "r²SCAN+U (U = 3 eV on Cu)", "starting_structure": "a calculated one from the Alexandria database"}, "values": {"magnetic_order": "ferromagnetic", "kind_of_order_is_decided_in_this_method": false, "net_moment_μB_per_formula_unit": 6.0, "magnetisation_T": 0.34, "site_moments_μB": {"Cu": 0.63, "Rh": 0.43, "O": 0.16}, "spin_polarisation_at_fermi_level_percent": -87, "whole_band_gap_of_the_insulating_spin_eV": 1.19, "list_of_orders": [{"order": "parallel spins", "energy_meV_per_magnetic_atom": -1.4}, {"order": "spins opposed in 1/3 of the Cu–Rh pairs at 3.22 Å and none of the Rh–Rh pairs at 3.72 Å", "energy_meV_per_magnetic_atom": -1.3}, {"order": "spins opposed in 2/3 of the Cu–Rh pairs at 3.22 Å and none of the Rh–Rh pairs at 3.72 Å", "energy_meV_per_magnetic_atom": -0.6}, {"order": "Cu opposed to Rh (spins opposed in all of the Cu–Rh pairs at 3.22 Å and none of the Rh–Rh pairs at 3.72 Å) (0.3 μB on Rh)", "energy_meV_per_magnetic_atom": 0}]}, "ground_state": {"method": "r²SCAN+U", "program": "dft", "energy_above_hull_meV_per_atom": 44}, "notes_on_the_results": {"notes": ["By their coarse meshes of k-points, the list's energies can be several meV off.", "The polarisation is averaged over about 0.1 eV, and is negative since it favours the minority spin.", "The magnetic order is undecided, since the lowest states are too close to rank with confidence. One of them has a net moment of 2.0 μB per formula unit, and the values are for another.", "This is the lowest state found from 15 collinear starts. The list's distances and energies, per Cu or Rh atom, are from rougher runs with fewer k-points, on the structure relaxed from parallel spins. With the two compared states relaxed and with the full k-points, the best other state lies 1.4 meV per Cu or Rh atom higher. The list leaves out further states, from +15.6 up.", "The Rh ions lie on a symmetry axis and, by a rough count from the net moment, may have their d level partly filled, and no run started from a Jahn–Teller distortion that alternates from ion to ion. So r²SCAN+U could have missed a gap that needs such a distortion, or an order of the orbitals or charges.", "The electrons with a U may settle in several states, and this is the lowest that a search found in this cell.", "The ground state's Fermi level lies about 0.6 eV below a gap of about 0.5 eV, with 3 holes between them for every 20 atoms. It is a half-metal, with its gap in the majority spin. The polarisation's average reaches an edge of that gap, so the polarisation isn't a half-metal's 100% in the other spin, and the crystal may only be near one.", "The crystal comes out as a metal with its U, which suits insulators: a U favours moments, and an order of charges or orbitals that would open a gap can be missed.", "The ground state leaves out spin–orbit coupling, which is strong on Rh, and can change or remove the moments, and with them the order and any gap."]}}